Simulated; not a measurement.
{"formula": "Ca4CePa3N8", "space_group": "R-3m", "property": "band gap", "method": {"name": "HSE06, without phonons or spin–orbit coupling", "program": "dft", "known_error": "In our tests HSE06 left no gap in two magnets that are measured to have one of about 1 eV or more."}, "notes": ["The calculation keeps the crystal's symmetry, so it could miss a gap that needs orbitals or charges to order, or atoms to pair.", "The remaining notes are on the crystal's structure and ground state.", "Few compounds of Pa have been made, so a missing competing phase is likelier than usual.", "r²SCAN leaves the 4f electron of trivalent Ce at the Fermi level, which can make an insulator a metal. A partly filled 4f shell has several states in r²SCAN, and a calculation can end in one that is up to 0.1 eV per atom above the lowest.", "DFT can miss strong correlation in the 5f bands of protactinium, so the real states at the Fermi level may be quite different.", "r²SCAN can give a metal moments that are too large, or that the real one lacks, and can choose the wrong order."], "values": {"band_gap_eV": 0.0, "sizes_of_the_largest_moments_within_atomic_spheres_μB": {"Ce": 0.87, "Pa": 0.13}}, "structure": {"cell": {"a": 7.111, "c": 17.078}, "sites": [["Ca", "3a", 0, 0, 0], ["Ca", "9e", 0.5, 0, 0], ["Ce", "3b", 0, 0, 0.5], ["Pa", "9d", 0.5, 0, 0.5], ["N", "6c", 0, 0, 0.2395], ["N", "18h", 0.1578, 0.8422, 0.0939]], "relaxed_in": "r²SCAN", "starting_structure": "a calculated one from the Alexandria database"}, "ground_state": {"method": "r²SCAN", "program": "dft", "energy_above_hull_meV_per_atom": 60, "band_gap_eV": 0.0, "band_gap_with_spin_orbit_eV": 0.0, "magnetic_order": "antiferromagnetic"}, "run_times": {"this_property": ["HSE06 single point with band energies, 2 runs (32 atoms, 32 k-points, bands at 4 k-points, spin-polarised): 12 min each on 32 vCPUs (Intel Xeon).", "PBEsol+U single point, 3 runs (32 atoms, 4 k-points, spin-polarised): 26 to 48 s each on 4 vCPUs (Intel Xeon), summing to 1.7 min.", "PBEsol+U search for the lowest filling of the orbitals (32 atoms, 4 k-points, spin-polarised, light settings): 2.1 min on 4 vCPUs (Intel Xeon).", "Together these used 13 vCPU-hours."]}}